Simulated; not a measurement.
{"molecule": "VO2", "what": "The cross section and rate for the ionisation of vanadium dioxide by electrons, with its polarisability, in the gas", "formula": "O2V", "about": "Each species is calculated as one molecule in vacuum, in its lowest form found. Molecules are chosen to fill series, and some have never been made.", "series": ["The ions of MO2, in the gas"], "method": {"structure": "The lowest form found of the neutral, a doublet, from starts that the learned potential OrbMol-v2 proposed. It was relaxed in ωB97X-D3(BJ), in PySCF.", "cross_section": "The binary-encounter-Bethe (BEB) model of Kim and Rudd (Phys. Rev. A 50, 3954), a formula with no fitted constant, on the binding and kinetic energies of Hartree–Fock orbitals from PySCF 2.15.1. Those are in def2-TZVP. The highest level is moved to ωB97M-V's vertical ionisation energy, as is any that lies above that, and the others keep Hartree–Fock's energies, which are often too deep. The rates depend strongly on those levels, so they're rougher than the peak. It's the total over all the ions that a collision gives, but leaves out excitation followed by autoionisation. Orbitals of like energies are listed together. Atoms beyond Ne have that basis uncontracted, and SBKJC core potentials, after Huo and Kim (Chem. Phys. Lett. 319, 576). Ionisation from those cores is left out.", "on_G₀W₀'s_levels": "The same sum, on ωB97X-D3(BJ)'s orbitals in that basis, with their binding energies from PySCF's G₀W₀ (density-fitted, by analytic continuation), and with no level moved. Each estimates a band of the photoelectron spectrum, without spin–orbit coupling, though beyond about 20 eV a real band often breaks up into satellites. Levels that DFT puts deeper than 40 eV only keep DFT's energies, and are marked so. A level's make-up is Löwdin's, in the free atoms' orbitals. Each spin has levels of its own, which only roughly stand for the ion's multiplets.", "dipole_and_polarisability": "ωB97M-V without its VV10 term, in PySCF, with all electrons in x2c-TZVPPall and diffuse functions. The polarisability is the electronic part alone, from the dipole in small static fields."}, "checks_against_measurements": ["On 1 measured peak cross section of a transition metal's compound, BEB on Hartree–Fock's levels is off by 0.30 Å² (2.0%), but that is too few to judge. BEB on G₀W₀'s levels is off by 9.7%.", "The rates, and the cross sections away from the peak, aren't checked.", "On 23 measured first photoelectron bands of transition metals' compounds (mostly closed shells), G₀W₀ is off by a mean of 0.25 eV (2.6%) and at most 0.7 eV, which passes the limit of 5% that was set beforehand. Their deeper levels aren't checked.", "On 16 measured polarisabilities (of hydrides, halides, three metallocenes and OsO4), ωB97M-V is off by a mean of 0.31 Å³ (3.6%), which passes the limit of 6% that was set beforehand, as do its trends. It had no case like this one, so this counts as unchecked."], "doubts": ["Some of these results are doubtful; see the notes after them."], "vertical_ionisation_energy_eV": {"ωB97M-V": 9.25, "PBE0-D3(BJ)": 9.23, "r²SCAN-D4": 8.9, "B2GP-PLYP-D3(BJ)": 7.85, "CCSD(T)": 8.45}, "Hartree–Fock_orbitals_[binding_eV,kinetic_eV,electrons]": [[10.7, 90.2, 1, "moved to the ionisation energy"], [11.5, 102.2, 1], [11.9, 64.9, 1], [12.3, 96.1, 1], [13.4, 58.1, 1], [13.5, 67.2, 1], [14.1, 61.1, 1], [14.2, 88.2, 1], [14.6, 64.3, 2], [15.2, 60.6, 1], [16.5, 73.6, 2], [30.7, 84.6, 1], [31.4, 80.3, 1], [34.1, 89.6, 1], [34.8, 86.0, 1], [51.8, 73.0, 2], [54.7, 70.4, 1], [58.5, 73.2, 3], [85.4, 40.4, 1], [90.1, 40.4, 1], [559.1, 794.5, 4]], "BEB_cross_section_Å²": {"10 eV": 0.0276, "12 eV": 0.119, "15 eV": 0.54, "20 eV": 1.72, "30 eV": 3.44, "50 eV": 5.1, "70 eV": 5.73, "100 eV": 5.96, "200 eV": 5.28, "500 eV": 3.41, "1000 eV": 2.15}, "its_peak": {"eV": 100, "Å²": 5.96}, "BEB_rate_coefficient_for_Maxwellian_electrons_m³_per_s": {"kT = 2 eV": {"value": 9.3e-17, "with_the_methods'_highest_and_lowest_ionisation_energies": [9.3e-17, 1.6e-16]}, "kT = 3 eV": {"value": 8.3e-16, "with_the_methods'_highest_and_lowest_ionisation_energies": [8.3e-16, 1.1e-15]}, "kT = 5 eV": {"value": 6e-15, "with_the_methods'_highest_and_lowest_ionisation_energies": [6e-15, 7e-15]}, "kT = 10 eV": {"value": 3.4e-14, "with_the_methods'_highest_and_lowest_ionisation_energies": [3.4e-14, 3.7e-14]}}, "on_G₀W₀'s_levels": {"G₀W₀_levels_[binding_eV,kinetic_eV,electrons,make-up]": [[9.1, 92.4, 1, "47% V 3d, 45% O 2p"], [10.5, 66.0, 2, "98% O 2p"], [11.4, 65.8, 2, "84% O 2p"], [11.6, 62.1, 1, "85% O 2p"], [11.8, 92.8, 1, "49% O 2p, 46% V 3d"], [12.4, 68.2, 2, "66% O 2p, 34% V 3d"], [12.7, 81.0, 2, "62% O 2p, 31% V 3d"], [13.1, 71.2, 2, "68% O 2p, 28% V 3d"], [27.0, 86.7, 3, "86% O 2s"], [27.5, 84.0, 1, "82% O 2s"], [48.9, 73.6, 2, "98% V 3p", "DFT's"], [50.4, 72.9, 4, "96% V 3p", "DFT's"], [77.3, 40.5, 2, "97% V 3s", "DFT's"], [522.3, 793.9, 4, "100% O 1s", "DFT's"]], "BEB_cross_section_Å²": {"10 eV": 0.0365, "12 eV": 0.276, "15 eV": 1.26, "20 eV": 2.83, "30 eV": 4.85, "50 eV": 6.7, "70 eV": 7.35, "100 eV": 7.48, "200 eV": 6.45, "500 eV": 4.08, "1000 eV": 2.55}, "its_peak": {"eV": 92, "Å²": 7.5}, "BEB_rate_coefficient_for_Maxwellian_electrons_m³_per_s": {"kT = 2 eV": 1.9e-16, "kT = 3 eV": 1.6e-15, "kT = 5 eV": 1e-14, "kT = 10 eV": 5e-14}, "agreement": "Its first level, at 9.05 eV, is 2% below ωB97M-V's vertical ionisation energy. Its peak is 26% above that on Hartree–Fock's levels, and its rate at kT = 3 eV is 88% above theirs."}, "in_ωB97M-V": {"dipole_moment_D": 5.93, "mean_polarisability_Å³": "It has no value, since the dipole didn't change linearly with the field."}, "atoms_in_ωB97X-D3(BJ)_Å": "V 0.000 0.000 0.000; O -1.440 -0.468 0.517; O 0.847 -0.949 -0.970", "notes_on_the_results": {"doubts": ["Hartree–Fock settled in another electronic state than DFT's, so the sum on its levels is rougher than usual.", "ωB97M-V is 0.81 eV from CCSD(T) for the vertical ionisation energy, so the main value is unsure.", "CCSD(T) is unsure, since its triples move it by 0.89 eV for the vertical ionisation energy.", "The double hybrid lies 1.05 eV outside the other functionals' range for the vertical ionisation energy. Either side may be wrong, as where one determinant describes a species badly."]}, "run_times": ["ωB97X-D3(BJ) relaxations of a neutral species, with its vibrations, and its single points in four functionals and with spin–orbit coupling, and its ions at that structure, its Hartree–Fock orbitals and its dipole in small fields, in PySCF (3 atoms): 364 s on 4 vCPUs (AMD EPYC).", "ωB97X-D3(BJ) single points of a neutral and its cation, with the neutral's Hartree–Fock orbitals and G0W0 levels, in PySCF (3 atoms): 34 s on 4 vCPUs (AMD EPYC)."]}